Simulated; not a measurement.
{"material": "Ti(0001) on InTaO₄(010) (wolframite structure)", "family": "metal films on ceramics with which they would react", "design": {"metal": "Ti(0001)", "substrate": "InTaO4(010)"}, "interface": "Ti(0001) on InTaO₄(010) (wolframite structure)", "metal_structure": "hcp", "model": "A clean film on a clean face, at 0 K. It is strained to a common cell with at least six of its atoms to a layer, and never to a smaller one or a multiple of that, even where the two lattices match, so it usually meets the face at many different sites. The work of adhesion is the work to part them, or twice the metal's surface energy if that is less. The contact angle follows from it by the Young–Dupré equation.", "method": "r²SCAN+rVV10 with PAW at 450 eV, in the DFT code. The learned potential PET-MAD searched for the face's reconstruction and the film's placing, and DFT relaxed the lowest that it found, with the ceramic's lower half held and the film's outer layers rigid. There is no dipole correction. Each material's crystal and surface energy, and an insulator's band edges, were calculated once beforehand, and aren't among this design's timed runs.", "check_against_measurements": {"summary": "This method failed its check. On 45 pairs that would react, changes in the work of adhesion were 1.3 J/m² from those of liquid drops, mostly read at second hand, where 0.45 was allowed and predicting none gives 0.94. Under half of the large changes had the right sign. The drops' works were divided by 0.78, for temperature. A real drop lies on the products of its reaction, while this film lies on the unreacted crystal. The angle was not scored, and the height and any barrier are unchecked.", "properties": {}}, "warnings": ["There is no Hubbard U, and no spin unless the metal is a magnet, so electrons that pass to the oxide's cations are poorly described."], "work_of_adhesion_J_per_m2": 3.82, "work_to_part_J_per_m2": 3.82, "work_to_part_before_sides_relax_J_per_m2": 7.69, "work_to_part_by_PET_MAD_J_per_m2": 3.44, "given_back_as_sides_relax_J_per_m2": {"film": 0.08, "ceramic": 3.8}, "contact_angle_degrees": 54, "metal_surface_energy_J_per_m2": 2.4, "ceramic_surface_energy_mean_of_both_faces_J_per_m2": 1.17, "first_layer_above_highest_ceramic_atom_angstrom": 1.12, "first_layer_to_nearest_ceramic_atom": {"Ti–O": {"least_angstrom": 1.91, "mean_angstrom": 2.04, "film_atoms": 10, "film_atoms_near_the_least": 10, "near_means_within_angstrom": 0.35}, "Ti–In": {"least_angstrom": 2.71, "mean_angstrom": 2.98, "film_atoms": 10, "film_atoms_near_the_least": 7, "near_means_within_angstrom": 0.35}, "Ti–Ta": {"least_angstrom": 3.11, "mean_angstrom": 3.44, "film_atoms": 10, "film_atoms_near_the_least": 7, "near_means_within_angstrom": 0.35}}, "in_the_top_angstrom_of_a_cell_of_the_bare_face": "2 O and 1 In", "area_angstrom2": 74.7, "film_principal_strains": [0.0206, -0.0143], "angle_as_laid_between_film_shortest_in_plane_bond_and_face_shortest_repeat_degrees": 0.0, "k_mesh": [5, 2, 1], "electron_barrier_with_HSE06_edges_eV": 1.25, "ceramic_HSE06_gap_on_its_mesh_eV": 5.46, "barrier_range_over_the_middle_atoms_eV": 0.66, "barrier_definition": "The bulk's HSE06 conduction edge, lined up on the electrostatic potential at the slab's middle atoms, less the slab's r²SCAN+rVV10 Fermi level. The range is the span of those atoms' line-ups. That span is between single sites of a thin, relaxed slab, and isn't the mean's error. In 173 test designs the innermost atoms alone moved the mean by at most about 0.25 eV.", "bulk_HSE06_and_r2SCAN_edges_seconds_on_16_CPUs": 35, "crystals": ["InTaO₄ is indexed in P2/c, with a = 4.831 Å, b = 5.777 Å, c = 5.155 Å, β = 91.3°, as DFT relaxed it. It started from the Crystallography Open Database's entry 4329321, which PET-MAD relaxed first."], "structure_relaxed_by_PET_MAD": {"cell_angstrom": [[-5.155, 0.0, 0.0], [0.328, -14.489, 0.0], [0.0, 0.0, 29.934]], "elements": ["O", "O", "O", "O", "O", "O", "In", "In", "In", "Ta", "Ta", "Ta", "O", "O", "O", "O", "O", "O", "O", "O", "O", "O", "O", "O", "Ta", "Ta", "Ta", "In", "In", "In", "O", "O", "O", "O", "O", "O", "O", "O", "O", "O", "O", "O", "In", "In", "In", "Ta", "Ta", "Ta", "O", "O", "O", "O", "O", "O", "O", "O", "O", "O", "O", "O", "Ta", "Ta", "Ta", "In", "In", "In", "O", "O", "O", "O", "O", "O", "Ti", "Ti", "Ti", "Ti", "Ti", "Ti", "Ti", "Ti", "Ti", "Ti", "Ti", "Ti", "Ti", "Ti", "Ti", "Ti", "Ti", "Ti", "Ti", "Ti", "Ti", "Ti", "Ti", "Ti", "Ti", "Ti", "Ti", "Ti", "Ti", "Ti", "Ti", "Ti", "Ti", "Ti", "Ti", "Ti", "Ti", "Ti", "Ti", "Ti"], "positions_angstrom": [[-2.074, -8.403, 5.5], [-2.184, -3.574, 5.5], [-1.965, -13.233, 5.5], [-0.171, -6.083, 5.501], [-0.28, -1.253, 5.501], [-0.061, -10.913, 5.501], [-3.645, -9.658, 6.025], [-3.754, -4.828, 6.025], [-3.535, -14.488, 6.025], [-1.123, -7.243, 6.626], [-1.232, -2.413, 6.626], [-1.013, -12.073, 6.626], [-4.694, -8.306, 7.151], [-4.803, -3.476, 7.151], [-4.584, -13.135, 7.151], [-2.707, -6.182, 7.151], [-2.816, -1.352, 7.151], [-2.598, -11.011, 7.151], [-0.166, -6.201, 8.292], [-0.276, -1.372, 8.292], [-0.057, -11.031, 8.292], [-2.081, -8.287, 8.292], [-2.19, -3.458, 8.292], [-1.972, -13.117, 8.292], [-3.701, -7.245, 8.741], [-3.811, -2.415, 8.741], [-3.592, -12.075, 8.741], [-1.07, -9.66, 9.555], [-1.179, -4.83, 9.555], [-1.289, -0.0, 9.555], [-2.951, -5.992, 9.925], [-3.06, -1.162, 9.925], [-2.841, -10.822, 9.925], [-4.453, -8.497, 9.925], [-4.562, -3.668, 9.925], [-4.344, -13.327, 9.925], [-1.859, -8.494, 11.353], [-2.009, -3.68, 11.334], [-1.742, -13.324, 11.23], [-0.389, -6.01, 11.32], [-0.49, -1.191, 11.278], [-0.259, -10.781, 11.254], [-3.651, -9.649, 11.646], [-3.766, -4.877, 11.629], [-3.853, 0.02, 11.577], [-1.079, -7.28, 12.544], [-1.27, -2.387, 12.469], [-0.991, -12.07, 12.418], [-4.582, -8.274, 13.06], [-4.79, -3.489, 12.974], [-4.498, -13.116, 12.859], [-2.707, -6.133, 13.049], [-2.904, -1.337, 12.938], [-2.61, -10.983, 12.942], [-0.082, -6.15, 14.035], [-0.271, -1.282, 13.961], [-0.006, -11.06, 13.974], [-2.067, -8.228, 14.143], [-2.244, -3.381, 14.121], [-1.972, -13.154, 13.908], [-3.683, -7.161, 14.684], [-3.896, -2.388, 14.428], [-3.576, -12.16, 14.593], [-1.498, -10.046, 15.066], [-1.526, -5.098, 15.137], [-0.543, -14.111, 15.109], [-4.154, -5.885, 16.341], [-3.174, -1.438, 16.052], [-4.153, -11.294, 16.338], [-4.103, -8.507, 16.181], [-4.94, -3.205, 15.887], [-2.922, -13.224, 16.261], [-5.014, -4.404, 17.441], [-7.543, -2.828, 17.391], [-5.093, -7.219, 17.459], [-7.678, -5.801, 17.56], [-4.972, -10.019, 17.476], [-7.666, -8.6, 17.496], [-4.682, -12.972, 17.412], [-7.54, -11.574, 17.395], [-4.586, -16.051, 17.362], [-7.276, -14.523, 17.452], [-5.925, -5.792, 19.758], [-8.557, -4.28, 19.712], [-5.956, -8.673, 19.734], [-8.584, -7.27, 19.732], [-5.826, -11.619, 19.676], [-8.446, -10.168, 19.708], [-5.647, -14.52, 19.715], [-8.292, -13.05, 19.776], [-6.001, -2.896, 19.666], [-8.24, -15.946, 19.711], [-5.02, -4.328, 22.121], [-7.63, -2.88, 22.121], [-4.955, -7.226, 22.121], [-7.565, -5.777, 22.121], [-4.889, -10.124, 22.121], [-7.499, -8.675, 22.121], [-4.823, -13.022, 22.121], [-7.434, -11.573, 22.121], [-4.758, -15.92, 22.121], [-7.368, -14.471, 22.121], [-5.847, -5.777, 24.434], [-8.457, -4.328, 24.434], [-5.781, -8.675, 24.434], [-8.391, -7.226, 24.434], [-5.715, -11.573, 24.434], [-8.326, -10.124, 24.434], [-5.65, -14.471, 24.434], [-8.26, -13.022, 24.434], [-5.912, -2.88, 24.434], [-8.194, -15.92, 24.434]]}, "structure_relaxed_by_DFT": {"cell_angstrom": [[-5.155, 0.0, 0.0], [0.328, -14.489, 0.0], [0.0, 0.0, 29.934]], "elements": ["O", "O", "O", "O", "O", "O", "In", "In", "In", "Ta", "Ta", "Ta", "O", "O", "O", "O", "O", "O", "O", "O", "O", "O", "O", "O", "Ta", "Ta", "Ta", "In", "In", "In", "O", "O", "O", "O", "O", "O", "O", "O", "O", "O", "O", "O", "In", "In", "In", "Ta", "Ta", "Ta", "O", "O", "O", "O", "O", "O", "O", "O", "O", "O", "O", "O", "Ta", "Ta", "Ta", "In", "In", "In", "O", "O", "O", "O", "O", "O", "Ti", "Ti", "Ti", "Ti", "Ti", "Ti", "Ti", "Ti", "Ti", "Ti", "Ti", "Ti", "Ti", "Ti", "Ti", "Ti", "Ti", "Ti", "Ti", "Ti", "Ti", "Ti", "Ti", "Ti", "Ti", "Ti", "Ti", "Ti", "Ti", "Ti", "Ti", "Ti", "Ti", "Ti", "Ti", "Ti", "Ti", "Ti", "Ti", "Ti"], "positions_angstrom": [[-2.074, -8.403, 5.5], [-2.184, -3.574, 5.5], [-1.965, -13.233, 5.5], [-0.171, -6.083, 5.501], [-0.28, -1.253, 5.501], [-0.061, -10.913, 5.501], [-3.645, -9.658, 6.025], [-3.754, -4.828, 6.025], [-3.535, -14.488, 6.025], [-1.123, -7.243, 6.626], [-1.232, -2.413, 6.626], [-1.013, -12.073, 6.626], [-4.694, -8.306, 7.151], [-4.803, -3.476, 7.151], [-4.584, -13.135, 7.151], [-2.707, -6.182, 7.151], [-2.816, -1.352, 7.151], [-2.598, -11.011, 7.151], [-0.166, -6.201, 8.292], [-0.276, -1.372, 8.292], [-0.057, -11.031, 8.292], [-2.081, -8.287, 8.292], [-2.19, -3.458, 8.292], [-1.972, -13.117, 8.292], [-3.701, -7.245, 8.741], [-3.811, -2.415, 8.741], [-3.592, -12.075, 8.741], [-1.07, -9.66, 9.555], [-1.179, -4.83, 9.555], [-1.289, -0.0, 9.555], [-2.951, -5.992, 9.925], [-3.06, -1.162, 9.925], [-2.841, -10.822, 9.925], [-4.453, -8.497, 9.925], [-4.562, -3.668, 9.925], [-4.344, -13.327, 9.925], [-1.864, -8.491, 11.289], [-2.002, -3.665, 11.304], [-1.747, -13.32, 11.19], [-0.401, -6.001, 11.298], [-0.458, -1.182, 11.306], [-0.26, -10.798, 11.224], [-3.663, -9.623, 11.66], [-3.77, -4.882, 11.66], [-3.844, 0.052, 11.614], [-1.106, -7.288, 12.533], [-1.215, -2.434, 12.48], [-1.034, -12.047, 12.406], [-4.623, -8.282, 13.022], [-4.746, -3.47, 12.984], [-4.578, -13.151, 12.893], [-2.722, -6.136, 13.033], [-2.836, -1.303, 12.938], [-2.669, -11.017, 12.883], [-0.115, -6.16, 14.006], [-0.287, -1.379, 14.094], [-0.055, -11.032, 13.942], [-2.115, -8.266, 14.056], [-2.212, -3.431, 14.051], [-2.064, -13.161, 13.856], [-3.71, -7.154, 14.668], [-3.761, -2.316, 14.421], [-3.628, -12.112, 14.551], [-1.52, -10.01, 15.126], [-1.543, -5.151, 15.186], [-0.678, -14.118, 15.09], [-4.231, -5.926, 16.308], [-3.026, -1.25, 15.907], [-4.252, -11.266, 16.297], [-4.061, -8.486, 16.122], [-4.366, -3.236, 16.086], [-2.98, -13.157, 16.195], [-5.146, -4.432, 17.46], [-7.772, -2.908, 17.327], [-5.195, -7.269, 17.436], [-7.792, -5.853, 17.561], [-5.066, -10.039, 17.521], [-7.706, -8.607, 17.505], [-4.769, -12.967, 17.352], [-7.64, -11.561, 17.389], [-4.709, -16.041, 17.269], [-7.423, -14.482, 17.485], [-6.029, -5.873, 19.698], [-8.631, -4.331, 19.665], [-6.039, -8.697, 19.706], [-8.715, -7.327, 19.701], [-5.949, -11.727, 19.626], [-8.491, -10.225, 19.68], [-5.679, -14.587, 19.595], [-8.459, -13.039, 19.727], [-6.164, -2.888, 19.576], [-8.415, -16.059, 19.63], [-5.144, -4.332, 22.04], [-7.754, -2.883, 22.04], [-5.079, -7.229, 22.04], [-7.689, -5.78, 22.04], [-5.013, -10.127, 22.04], [-7.623, -8.678, 22.04], [-4.947, -13.025, 22.04], [-7.558, -11.576, 22.04], [-4.882, -15.923, 22.04], [-7.492, -14.474, 22.04], [-5.971, -5.78, 24.353], [-8.581, -4.332, 24.353], [-5.905, -8.678, 24.353], [-8.515, -7.229, 24.353], [-5.839, -11.576, 24.353], [-8.45, -10.127, 24.353], [-5.774, -14.474, 24.353], [-8.384, -13.025, 24.353], [-6.036, -2.883, 24.353], [-8.318, -15.923, 24.353]]}, "notes_on_the_results": {"warnings": ["The ceramic's top, from which the height is taken, is at its highest O, and 0.61 Å above the bare face's. Of the atoms in its outer 1 Å, 6 of 6 O have risen by 0.21 to 0.61 Å. The rest have kept their heights within 0.1 Å.", "Relaxed from where they part, the two sides would give 4.01 J/m². The work to part is less, since a side lies lower when it's relaxed as it was first made.", "The ceramic itself would cleave for less than the work of adhesion, at 2.34 J/m².", "By PET-MAD's energies of known phases, these two would react, by 0.67 eV an atom. This is their contact before any new phase has grown."]}, "run_times": ["search of a film's placings with PET-MAD (112 atoms): 175 s on 16 vCPUs (AMD EPYC).", "r²SCAN+rVV10 relaxation of a slab, 6 runs (40 to 112 atoms): 76 to 1,133 s each on 16 vCPUs (Intel Xeon).", "r²SCAN+rVV10 levels of a slab (112 atoms): 101 s on 16 vCPUs (Intel Xeon)."]}